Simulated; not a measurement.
{"formula": "Cd2Ga3CrO8", "space_group": "R-3m", "property": "magnetic ground state among collinear orders", "method": {"name": "r²SCAN+U (U = 1 eV on Cr)", "program": "dft", "known_error": "On oxides and halides with a U in our tests, it told rightly whether a magnet has a net moment or is an antiferromagnet in 158 of 184, missed measured ordered moments by 0.3 μB on average, and gave an order to 10 of 11 that really have none. Its competing phases and elements may have used any of our builds. Put on one zero, their energies agreed within 0.13 meV per atom in nine of ten, but about one magnetic run in fifty ended in another state."}, "notes": ["The moments are spins alone, and a site's is that within a sphere whose radius is about 0.4 of its atom's shortest bond.", "In our tests on oxides, the gap in r²SCAN with a U missed measured ones by 0.5 eV on average, and was about as often too wide as too narrow."], "caution": "Some of these results are doubtful; see the notes after them.", "values": {"magnetic_order": "antiferromagnetic", "kind_of_order_is_decided_in_this_method": true, "net_moment_μB_per_formula_unit": 0.0, "site_moments_μB": {"Cr": [2.49, -2.49]}, "list_of_orders": [{"order": "the ground state's order (spins opposed in none of the Cr–Cr pairs at 6.08 Å and all at 6.11 Å)", "energy_meV_per_magnetic_atom": -1.8}, {"order": "spins opposed in 2/3 of the Cr–Cr pairs at 6.08 Å and 2/3 at 6.11 Å", "energy_meV_per_magnetic_atom": -1.5}, {"order": "spins opposed in 2/3 of the Cr–Cr pairs at 6.08 Å and 1/3 at 6.11 Å", "energy_meV_per_magnetic_atom": -0.9}, {"order": "parallel spins", "energy_meV_per_magnetic_atom": 0}]}, "structure": {"cell": {"a": 6.079, "c": 14.996}, "sites": [["Cd", "6c", 0, 0, 0.3744], ["Ga", "9d", 0.5, 0, 0.5], ["Cr", "3a", 0, 0, 0], ["O", "6c", 0, 0, 0.232], ["O", "18h", 0.1425, 0.8575, 0.0899]], "relaxed_in": "r²SCAN+U (U = 1 eV on Cr)", "starting_structure": "a calculated one, made by putting other elements into a structure from the Materials Project or the Crystallography Open Database and relaxing it with the learned potential PET-OMat"}, "ground_state": {"method": "r²SCAN+U", "program": "dft", "energy_above_hull_meV_per_atom": 0}, "notes_on_the_results": {"notes": ["By their coarse meshes of k-points, the list's energies can be several meV off.", "Spins are parallel out to 6.08 Å, and opposed in all of the Cr–Cr pairs at 6.11 Å and in all at 8.62 Å. The spins form alternating (001) layers, 5.0 Å apart. With its spins parallel, the net moment is 3.00 μB per formula unit, which counts the spin outside the spheres too.", "This is the lowest state found from five collinear starts. The list's distances and energies, per Cr, are from rougher runs with fewer k-points, on the structure relaxed from parallel spins. With the full k-points, and relaxed only where that promised a gain, this state lies 1.8 meV per Cr below parallel spins. Relaxing this order promised next to no gain, so its structure is the one to which the parallel start relaxed. The list leaves out the state without moments, which lies at +3624."]}}